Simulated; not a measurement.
{"formula": "C14H15N3S", "space_group": "P-1", "property": "refractive index and optical absorption", "method": {"name": "r²SCAN+rVV10 by independent particles, moved to HSE06's gap, without excitons, local fields, phonons or spin–orbit coupling", "program": "dft", "known_error": "In our tests on three crystals of molecules or rare-gas atoms the refractive index was 6 to 9% too high, partly because their relaxed cells are denser than the measured ones."}, "notes": ["Local fields, which are strong in a molecule or a molecular ion, would lower the index most along its bonds, and can halve the birefringence.", "The onsets rest on HSE06's gap, which is too narrow in such crystals, and leave out excitons, which lower a real edge and so take back much of that error, or reverse it. In our two tests, that gap lay 0.3 and 0.4 eV above the measured edge of absorption.", "Coordinates of k are in the reciprocal axes of the conventional cell.", "The remaining notes are on the crystal's structure and ground state.", "In a crystal of molecules, the gap in r²SCAN+rVV10 was typically 35 to 45% narrower than by G₀W₀ in our tests."], "structure": {"cell": {"a": 8.583, "b": 8.918, "c": 9.324, "alpha": 103.37, "beta": 95.38, "gamma": 112.37}, "sites": [["C", "2i", 0.0148, 0.1664, 0.3117], ["C", "2i", 0.0289, 0.4631, 0.7844], ["C", "2i", 0.0545, 0.3194, 0.78], ["C", "2i", 0.1156, 0.7714, 0.9016], ["C", "2i", 0.1345, 0.6186, 0.8939], ["C", "2i", 0.1848, 0.3239, 0.8871], ["C", "2i", 0.2259, 0.921, 0.0059], ["C", "2i", 0.2706, 0.6246, 0.9991], ["C", "2i", 0.2898, 0.4729, 0.9946], ["C", "2i", 0.3639, 0.9267, 0.104], ["C", "2i", 0.3858, 0.7815, 0.1007], ["C", "2i", 0.383, 0.6192, 0.6445], ["C", "2i", 0.4615, 0.3029, 0.4165], ["C", "2i", 0.4871, 0.2651, 0.5623], ["H", "2i", 0.0249, 0.7977, 0.307], ["H", "2i", 0.0708, 0.5411, 0.299], ["H", "2i", 0.1459, 0.298, 0.1825], ["H", "2i", 0.1665, 0.1294, 0.4698], ["H", "2i", 0.203, 0.2089, 0.8811], ["H", "2i", 0.2062, 0.0351, 0.0113], ["H", "2i", 0.291, 0.5005, 0.5637], ["H", "2i", 0.3166, 0.7034, 0.6621], ["H", "2i", 0.3918, 0.4776, 0.0763], ["H", "2i", 0.3826, 0.6543, 0.3737], ["H", "2i", 0.3956, 0.2828, 0.631], ["H", "2i", 0.4156, 0.5963, 0.7507], ["H", "2i", 0.4707, 0.1335, 0.5427], ["H", "2i", 0.4545, 1.0466, 0.1809], ["H", "2i", 0.4947, 0.7872, 0.1741], ["N", "2i", 0.0245, 0.2342, 0.1964], ["N", "2i", 0.1687, 0.188, 0.3872], ["N", "2i", 0.3147, 0.2678, 0.3368], ["S", "2i", 0.1684, 0.9344, 0.6331]], "relaxed_in": "r²SCAN+rVV10", "starting_structure": "a measured one from the Crystallography Open Database"}, "values": {"refractive_index_at_long_wavelengths": 1.86, "electronic_permittivity": 3.47, "refractive_index_at_589_nm": 1.94, "refractive_index_at_589_nm_by_polarisation": {"at 26° from c": 1.72, "at 3° from b": 2.0, "at 42° from a": 2.09}, "birefringence_at_long_wavelengths": 0.307, "birefringence_at_589_nm": 0.369, "abbe_number": 14, "onset_of_direct_absorption_at_1_per_μm_eV": 3.63, "onset_above_band_gap_eV": 0.08, "onset_of_direct_absorption_at_10_per_μm_eV": 3.81, "direct_absorption_at_589_nm_per_μm": 0, "efficiency_of_an_ideal_solar_cell_0.5_μm_thick_by_direct_absorption_percent": 0.8}, "ground_state": {"method": "r²SCAN+rVV10", "program": "dft", "energy_above_hull_meV_per_atom": 185, "magnetic_order": "none"}, "notes_on_the_results": {"notes": ["Every transition is moved up by 0.73 eV, which makes the least direct gap 3.62 eV, as in HSE06. The band gap in HSE06 is 3.55 eV, and without phonons nothing is absorbed between the two.", "The transition across r²SCAN+rVV10's least direct gap, at a point near k = (−0.07, 0.45, 0.25), is weak: its Kane energy 2|p|²/m is 0.19 eV, as a mean over polarisations. The first transition at that point whose mean Kane energy is 1 eV or more lies 0.34 eV higher.", "Some polarisation reaches 1 per μm at 3.62 eV, and at 3.84 eV all of them do, a spread of 0.23 eV. The first polarisation lies at 51° from a and the last at 46° from a, 82° apart.", "Up to 11 eV, the mean ε₂, smoothed by 0.1 eV, has 6 peaks, of which the lowest in energy and the most prominent are 3.3 at 4.3 eV, 6.6 at 4.9 eV, 2.3 at 5.9 eV and 1.8 at 7.8 eV.", "The remaining notes are on the crystal's structure and ground state.", "Its volume ends 7% smaller than in the measured structure from which it began. The calculation leaves out thermal and zero-point expansion."]}, "run_times": {"this_property": ["HSE06 single point with band energies (66 atoms, 18 k-points, bands at 9 k-points): 20 s on 32 vCPUs (AMD EPYC).", "r²SCAN+rVV10 single point with independent-particle optics (66 atoms, 36 k-points, 247 bands, k·p interpolation between the k-points): 48 s on 16 vCPUs (AMD EPYC).", "r²SCAN+rVV10 single point with independent-particle optics (66 atoms, 36 k-points, 1 k-point for the optics, 91 empty bands): 33 s on 16 vCPUs (AMD EPYC).", "Together these used 32 vCPU-minutes."]}}